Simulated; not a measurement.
{"formula": "C12H12CdN12", "space_group": "P-1", "property": "Bader charges", "method": {"name": "r²SCAN+rVV10, with Bader's analysis of the density", "program": "our DFT code", "known_error": "In our tests on over 100 crystals, our DFT code's and VASP's mean charges of an element differed by 0.01 e in the median, and by about 0.3 e at most, in perchlorates, where our DFT code's match a calculation with all the electrons."}, "notes": ["Sites are numbered by element in the order of the structure's list, and are given only where an element's atoms differ by 0.05 e or more.", "A Bader charge is not an oxidation state: in a salt it's usually smaller, and in an alloy it also counts how the atoms share the space.", "Our own script averages the atoms' charges, and gives any maximum of the density on a bond between two like atoms of a non-metal or metalloid to those atoms.", "The remaining notes are on the crystal's structure and ground state.", "The gap in r²SCAN+rVV10 is typically 20 to 30% too narrow, by our tests."], "structure": {"cell": {"a": 6.346, "b": 7.591, "c": 9.673, "alpha": 104.85, "beta": 96.82, "gamma": 112.52}, "sites": [["Cd", "1a", 0, 0, 0], ["C", "2i", 0.0894, 0.9549, 0.6599], ["C", "2i", 0.2603, 0.7325, 0.141], ["C", "2i", 0.2631, 0.8249, 0.7725], ["C", "2i", 0.3451, 0.4634, 0.1319], ["C", "2i", 0.4006, 0.5253, 0.5219], ["C", "2i", 0.4911, 0.7524, 0.5893], ["N", "2i", 0.1165, 0.9112, 0.7866], ["N", "2i", 0.1872, 0.836, 0.1018], ["N", "2i", 0.2082, 0.8986, 0.5689], ["N", "2i", 0.3521, 0.3076, 0.0841], ["N", "2i", 0.3186, 0.8164, 0.643], ["N", "2i", 0.3483, 0.6341, 0.2], ["H", "2i", 0.0172, 0.9699, 0.3645], ["H", "2i", 0.2549, 0.4684, 0.4252], ["H", "2i", 0.3357, 0.7742, 0.8527], ["H", "2i", 0.3327, 0.4517, 0.6012], ["H", "2i", 0.3612, 0.1899, 0.3159], ["H", "2i", 0.4522, 0.172, 0.4903]], "relaxed_in": "r²SCAN+rVV10", "starting_structure": "a measured one from the Crystallography Open Database"}, "values": {"mean_charges_e": {"Cd": 1.38, "C": 1.01, "N": -1.22, "H": 0.09}, "charges_of_unlike_sites_e": {"C1": 1.05, "C2": 1.8, "C3": 1.08, "C4": 1.78, "C5": 0.03, "C6": 0.34, "N1": -1.31, "N2": -1.42, "N3": -0.74, "N4": -1.4, "N5": -0.89, "N6": -1.53, "H1": 0.14, "H2": 0.02, "H3": 0.19, "H4": 0.01, "H5": 0.06, "H6": 0.1}, "mean_basin_volumes_Å3": {"Cd": 14.6, "C": 8.1, "N": 16.5, "H": 5.9}}, "ground_state": {"method": "r²SCAN+rVV10", "program": "our DFT code", "energy_above_hull_meV_per_atom": 231, "magnetic_order": "none"}, "notes_on_the_results": {"notes": ["The basins leave out 6% of the cell, where the density is under 0.001 electrons per bohr³.", "The remaining notes are on the crystal's structure and ground state.", "Its volume ends 6% smaller than in the measured structure from which it began. The calculation leaves out thermal and zero-point expansion."]}, "run_times": {"this_property": ["Our DFT code, r²SCAN+rVV10 single point with Bader charges (37 atoms, 120 k-points): 25 s on 16 vCPUs (AMD EPYC)."]}}